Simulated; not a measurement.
{"series": "the step the O vacancy + H₂ → 2 H on its cations, at the O vacancy of amorphous InGaZnO₄ in a stack of amorphous Al₂O₃ on amorphous InGaZnO₄, by its depth at interface 1, amorphous InGaZnO₄ under amorphous Al₂O₃", "what_changes": "its depth, and with it the local bonds and strain, which differ from site to site", "about": "These values are gathered from the members' own records, and the series may have further members that aren't given here. A pair of members is compared in the methods that have both. The methods disagree on it if two put it in opposite orders, each by more than any stated margin, and it's otherwise too close to tell if one is within that margin. Signs are counted likewise. A percentage is null where the mean size is within the margin. Agreement between methods doesn't show that they're right.", "quantities": [{"quantity": "the reaction energy, in eV", "methods_and_checks": ["Plane-wave PAW DFT, with waves that fade out about a cutoff of 510 eV and end at 561, the one k-point (¼, ¼, ¼) and 0.01 eV of Gaussian smearing. A learned potential proposed each route, and r²SCAN and HSE06 each relaxed its ends and its elastic band, unless a member's note says otherwise. The other hybrids are single points on HSE06's path, and the other functionals on r²SCAN's. Each member has its own lowest route, so the partner atoms can differ, as well as what the series changes. A route has a start and an end. Each is this route's own local minimum, with the reactants or the products side by side, and their lowest form can lie well under it. A site alone was relaxed once from the clean stack's structure, with no search for lower forms. Against 10 measured activation energies of H₂'s reaction with dangling bonds and of the H's loss, with zero-point terms, HSE06 was 0.35 eV off on average (16% of their size). That missed our marks, but beat predicting no change between like cases. The others' mean misses were: HISS 0.36 eV (17%), r²SCAN 0.39 eV (18%). At the Si and Ge of a channel, its barriers counted from H₂ in the gas were on average 0.33 eV too low (21%), and its energies to free an H atom 0.48 eV too high (18%). Some of the measured barriers count from H₂ dissolved in the oxide, which could move that first error by 0.1 eV (6%) either way. Those are all in Si, SiGe, SiC or SiO₂, and no other material's, passivant's or step's energy was checked."], "members": [{"member": "at a depth of 0.2 Å (O216, which was bonded to one Al, one Ga and one Zn)", "note": "In r²SCAN the path passes a well of at least 0.71 eV, so it is more than one step, and only one of its tops was climbed. The hybrids' values are single points on r²SCAN's path.", "HSE06": 0.4, "HISS": 0.39, "r²SCAN": 0.46, "r²SCAN+rVV10": 0.48, "RPBE": 0.61}, {"member": "at a depth of 2.4 Å (O74, which was bonded to two Ga and one Zn)", "note": "In r²SCAN the start's H₂ is stretched, so it is bound to the site and not free. In r²SCAN an atom over 5 Å away moves by over 0.4 Å between the ends, so the energies may include a change in the stack itself. In r²SCAN the start lies under 0.03 eV below the top, and so is hardly a minimum. In r²SCAN another route's start, with the reactants placed otherwise, lies 0.35 eV under this one's, so the barrier from there is that much higher. The two paths differ in whether Al150–O236 changes, so some of the functionals' spread may come from that.", "HSE06": -1.46, "HISS": -1.62, "r²SCAN": -1.5, "r²SCAN+rVV10": -1.51, "RPBE": -1.38}, {"member": "at a depth of 6.4 Å (O75, which was bonded to two In and two Zn)", "note": "In HSE06 and r²SCAN the program warned that an end may lie above its minimum, which would make the barrier from it too low. In HSE06 the path passes a well of at least 0.30 eV, so it is more than one step, and only one of its tops was climbed. In r²SCAN the path passes a well of at least 0.29 eV, so it is more than one step, and only one of its tops was climbed. In r²SCAN the path dips at least 0.08 eV under its end on that side of the top, so the barrier from that dip is higher. The two paths differ in whether O82–Al176, In33–H271, In36–O70 and O82–Al149 change, so some of the functionals' spread may come from that.", "HSE06": 0.54, "HISS": 0.39, "r²SCAN": 0.6, "r²SCAN+rVV10": 0.64, "RPBE": 0.95}], "agreement": {"margin": 0.05, "all methods": {"on_each_member's_sign": {"agree": 3, "disagree": 0}, "on_each_pair's_order": {"agree": 2, "disagree": 0, "too_close_to_tell": 1}}, "HISS against HSE06": {"on_each_member's_sign": {"agree": 3, "disagree": 0}, "on_each_pair's_order": {"agree": 2, "disagree": 0, "too_close_to_tell": 1}, "mean_difference": -0.107, "mean_absolute_difference_as_percent_of_the_mean_size": 13.3, "mean_absolute_difference_in_changes_between_members_as_percent_of_their_mean_size": 7.5}, "r²SCAN against HSE06": {"on_each_member's_sign": {"agree": 3, "disagree": 0}, "on_each_pair's_order": {"agree": 3, "disagree": 0}, "mean_difference": 0.0267, "mean_absolute_difference_as_percent_of_the_mean_size": 6.7, "mean_absolute_difference_in_changes_between_members_as_percent_of_their_mean_size": 5.0}, "r²SCAN+rVV10 against HSE06": {"on_each_member's_sign": {"agree": 3, "disagree": 0}, "on_each_pair's_order": {"agree": 3, "disagree": 0}, "mean_difference": 0.0433, "mean_absolute_difference_as_percent_of_the_mean_size": 9.6, "mean_absolute_difference_in_changes_between_members_as_percent_of_their_mean_size": 7.5}, "RPBE against HSE06": {"on_each_member's_sign": {"agree": 3, "disagree": 0}, "on_each_pair's_order": {"agree": 3, "disagree": 0}, "mean_difference": 0.233, "mean_absolute_difference_as_percent_of_the_mean_size": 29.2, "mean_absolute_difference_in_changes_between_members_as_percent_of_their_mean_size": 16.5}}}, {"quantity": "the reverse barrier, in eV", "methods_and_checks": ["Plane-wave PAW DFT, with waves that fade out about a cutoff of 510 eV and end at 561, the one k-point (¼, ¼, ¼) and 0.01 eV of Gaussian smearing. A learned potential proposed each route, and r²SCAN and HSE06 each relaxed its ends and its elastic band, unless a member's note says otherwise. The other hybrids are single points on HSE06's path, and the other functionals on r²SCAN's. Each member has its own lowest route, so the partner atoms can differ, as well as what the series changes. A route has a start and an end. Each is this route's own local minimum, with the reactants or the products side by side, and their lowest form can lie well under it. A site alone was relaxed once from the clean stack's structure, with no search for lower forms. Against 10 measured activation energies of H₂'s reaction with dangling bonds and of the H's loss, with zero-point terms, HSE06 was 0.35 eV off on average (16% of their size). That missed our marks, but beat predicting no change between like cases. The others' mean misses were: HISS 0.36 eV (17%), r²SCAN 0.39 eV (18%). At the Si and Ge of a channel, its barriers counted from H₂ in the gas were on average 0.33 eV too low (21%), and its energies to free an H atom 0.48 eV too high (18%). Some of the measured barriers count from H₂ dissolved in the oxide, which could move that first error by 0.1 eV (6%) either way. Those are all in Si, SiGe, SiC or SiO₂, and no other material's, passivant's or step's energy was checked."], "members": [{"member": "at a depth of 1.5 Å (O117, which was bonded to two In and one Ga)", "note": "In HSE06 O130 has left its own site at the start, and lies 0.4 Å from the vacancy's. So the vacancy has moved, and the energies that use the start include that move. The two paths differ in whether O82–Al149, Ga8–O130, In25–H271, O82–Al176 and In40–O130 change, so some of the functionals' spread may come from that.", "HSE06": 1.81, "HISS": 2.11, "r²SCAN": 1.66, "r²SCAN+rVV10": 1.64, "RPBE": 1.48}, {"member": "at a depth of 2.4 Å (O74, which was bonded to two Ga and one Zn)", "note": "In r²SCAN the start's H₂ is stretched, so it is bound to the site and not free. In r²SCAN an atom over 5 Å away moves by over 0.4 Å between the ends, so the energies may include a change in the stack itself. In r²SCAN the start lies under 0.03 eV below the top, and so is hardly a minimum. In r²SCAN another route's start, with the reactants placed otherwise, lies 0.35 eV under this one's, so the barrier from there is that much higher. The two paths differ in whether Al150–O236 changes, so some of the functionals' spread may come from that.", "HSE06": 1.5, "HISS": 1.7, "r²SCAN": 1.51, "r²SCAN+rVV10": 1.51, "RPBE": 1.39}, {"member": "at a depth of 6.4 Å (O75, which was bonded to two In and two Zn)", "note": "In HSE06 and r²SCAN the program warned that an end may lie above its minimum, which would make the barrier from it too low. In HSE06 the path passes a well of at least 0.30 eV, so it is more than one step, and only one of its tops was climbed. In r²SCAN the path passes a well of at least 0.29 eV, so it is more than one step, and only one of its tops was climbed. In r²SCAN the path dips at least 0.08 eV under its end on that side of the top, so the barrier from that dip is higher. The two paths differ in whether O82–Al176, In33–H271, In36–O70 and O82–Al149 change, so some of the functionals' spread may come from that.", "HSE06": 1.05, "HISS": 1.33, "r²SCAN": 0.89, "r²SCAN+rVV10": 0.86, "RPBE": 0.55}], "agreement": {"margin": 0.05, "all methods": {"on_each_member's_sign": {"agree": 3, "disagree": 0}, "on_each_pair's_order": {"agree": 3, "disagree": 0}}, "HISS against HSE06": {"on_each_member's_sign": {"agree": 3, "disagree": 0}, "on_each_pair's_order": {"agree": 3, "disagree": 0}, "mean_difference": 0.26, "mean_absolute_difference_as_percent_of_the_mean_size": 17.9, "mean_absolute_difference_in_changes_between_members_as_percent_of_their_mean_size": 13.2}, "r²SCAN against HSE06": {"on_each_member's_sign": {"agree": 3, "disagree": 0}, "on_each_pair's_order": {"agree": 3, "disagree": 0}, "mean_difference": -0.1, "mean_absolute_difference_as_percent_of_the_mean_size": 7.3, "mean_absolute_difference_in_changes_between_members_as_percent_of_their_mean_size": 22.4}, "r²SCAN+rVV10 against HSE06": {"on_each_member's_sign": {"agree": 3, "disagree": 0}, "on_each_pair's_order": {"agree": 3, "disagree": 0}, "mean_difference": -0.117, "mean_absolute_difference_as_percent_of_the_mean_size": 8.5, "mean_absolute_difference_in_changes_between_members_as_percent_of_their_mean_size": 26.3}, "RPBE against HSE06": {"on_each_member's_sign": {"agree": 3, "disagree": 0}, "on_each_pair's_order": {"agree": 3, "disagree": 0}, "mean_difference": -0.313, "mean_absolute_difference_as_percent_of_the_mean_size": 21.6, "mean_absolute_difference_in_changes_between_members_as_percent_of_their_mean_size": 51.3}}}, {"quantity": "the barrier from the start, in eV", "methods_and_checks": ["Plane-wave PAW DFT, with waves that fade out about a cutoff of 510 eV and end at 561, the one k-point (¼, ¼, ¼) and 0.01 eV of Gaussian smearing. A learned potential proposed each route, and r²SCAN and HSE06 each relaxed its ends and its elastic band, unless a member's note says otherwise. The other hybrids are single points on HSE06's path, and the other functionals on r²SCAN's. Each member has its own lowest route, so the partner atoms can differ, as well as what the series changes. A route has a start and an end. Each is this route's own local minimum, with the reactants or the products side by side, and their lowest form can lie well under it. A site alone was relaxed once from the clean stack's structure, with no search for lower forms. Against 10 measured activation energies of H₂'s reaction with dangling bonds and of the H's loss, with zero-point terms, HSE06 was 0.35 eV off on average (16% of their size). That missed our marks, but beat predicting no change between like cases. The others' mean misses were: HISS 0.36 eV (17%), r²SCAN 0.39 eV (18%). At the Si and Ge of a channel, its barriers counted from H₂ in the gas were on average 0.33 eV too low (21%), and its energies to free an H atom 0.48 eV too high (18%). Some of the measured barriers count from H₂ dissolved in the oxide, which could move that first error by 0.1 eV (6%) either way. Those are all in Si, SiGe, SiC or SiO₂, and no other material's, passivant's or step's energy was checked."], "members": [{"member": "at a depth of 2.4 Å (O74, which was bonded to two Ga and one Zn)", "note": "In r²SCAN the start's H₂ is stretched, so it is bound to the site and not free. In r²SCAN an atom over 5 Å away moves by over 0.4 Å between the ends, so the energies may include a change in the stack itself. In r²SCAN the start lies under 0.03 eV below the top, and so is hardly a minimum. In r²SCAN another route's start, with the reactants placed otherwise, lies 0.35 eV under this one's, so the barrier from there is that much higher. The two paths differ in whether Al150–O236 changes, so some of the functionals' spread may come from that.", "HSE06": 0.04, "HISS": 0.08, "r²SCAN": 0.0, "r²SCAN+rVV10": 0.01, "RPBE": 0.01}, {"member": "at a depth of 6.4 Å (O75, which was bonded to two In and two Zn)", "note": "In HSE06 and r²SCAN the program warned that an end may lie above its minimum, which would make the barrier from it too low. In HSE06 the path passes a well of at least 0.30 eV, so it is more than one step, and only one of its tops was climbed. In r²SCAN the path passes a well of at least 0.29 eV, so it is more than one step, and only one of its tops was climbed. In r²SCAN the path dips at least 0.08 eV under its end on that side of the top, so the barrier from that dip is higher. The two paths differ in whether O82–Al176, In33–H271, In36–O70 and O82–Al149 change, so some of the functionals' spread may come from that.", "HSE06": 1.59, "HISS": 1.72, "r²SCAN": 1.49, "r²SCAN+rVV10": 1.5, "RPBE": 1.5}], "agreement": {"margin": 0.05, "all methods": {"on_each_member's_sign": {"agree": 1, "disagree": 0, "too_close_to_tell": 1}, "on_each_pair's_order": {"agree": 1, "disagree": 0}}, "HISS against HSE06": {"on_each_member's_sign": {"agree": 1, "disagree": 0, "too_close_to_tell": 1}, "on_each_pair's_order": {"agree": 1, "disagree": 0}, "mean_difference": 0.085, "mean_absolute_difference_as_percent_of_the_mean_size": 10.4, "mean_absolute_difference_in_changes_between_members_as_percent_of_their_mean_size": 5.8}, "r²SCAN against HSE06": {"on_each_member's_sign": {"agree": 1, "disagree": 0, "too_close_to_tell": 1}, "on_each_pair's_order": {"agree": 1, "disagree": 0}, "mean_difference": -0.07, "mean_absolute_difference_as_percent_of_the_mean_size": 8.6, "mean_absolute_difference_in_changes_between_members_as_percent_of_their_mean_size": 3.9}, "r²SCAN+rVV10 against HSE06": {"on_each_member's_sign": {"agree": 1, "disagree": 0, "too_close_to_tell": 1}, "on_each_pair's_order": {"agree": 1, "disagree": 0}, "mean_difference": -0.06, "mean_absolute_difference_as_percent_of_the_mean_size": 7.4, "mean_absolute_difference_in_changes_between_members_as_percent_of_their_mean_size": 3.9}, "RPBE against HSE06": {"on_each_member's_sign": {"agree": 1, "disagree": 0, "too_close_to_tell": 1}, "on_each_pair's_order": {"agree": 1, "disagree": 0}, "mean_difference": -0.06, "mean_absolute_difference_as_percent_of_the_mean_size": 7.4, "mean_absolute_difference_in_changes_between_members_as_percent_of_their_mean_size": 3.9}}}, {"quantity": "the top's height over the separated reactants, with the site neutral, any molecule in the gas and any carrier at the band edge of amorphous InGaZnO₄, in eV", "methods_and_checks": ["Plane-wave PAW DFT, with waves that fade out about a cutoff of 510 eV and end at 561, the one k-point (¼, ¼, ¼) and 0.01 eV of Gaussian smearing. A learned potential proposed each route, and r²SCAN and HSE06 each relaxed its ends and its elastic band, unless a member's note says otherwise. The other hybrids are single points on HSE06's path, and the other functionals on r²SCAN's. Each member has its own lowest route, so the partner atoms can differ, as well as what the series changes. A route has a start and an end. Each is this route's own local minimum, with the reactants or the products side by side, and their lowest form can lie well under it. A site alone was relaxed once from the clean stack's structure, with no search for lower forms. Against 10 measured activation energies of H₂'s reaction with dangling bonds and of the H's loss, with zero-point terms, HSE06 was 0.35 eV off on average (16% of their size). That missed our marks, but beat predicting no change between like cases. The others' mean misses were: HISS 0.36 eV (17%), r²SCAN 0.39 eV (18%). At the Si and Ge of a channel, its barriers counted from H₂ in the gas were on average 0.33 eV too low (21%), and its energies to free an H atom 0.48 eV too high (18%). Some of the measured barriers count from H₂ dissolved in the oxide, which could move that first error by 0.1 eV (6%) either way. Those are all in Si, SiGe, SiC or SiO₂, and no other material's, passivant's or step's energy was checked."], "members": [{"member": "at a depth of 2.4 Å (O74, which was bonded to two Ga and one Zn)", "note": "In r²SCAN the start's H₂ is stretched, so it is bound to the site and not free. In r²SCAN an atom over 5 Å away moves by over 0.4 Å between the ends, so the energies may include a change in the stack itself. In r²SCAN the start lies under 0.03 eV below the top, and so is hardly a minimum. In r²SCAN another route's start, with the reactants placed otherwise, lies 0.35 eV under this one's, so the barrier from there is that much higher. The two paths differ in whether Al150–O236 changes, so some of the functionals' spread may come from that.", "HSE06": 1.15, "HISS": 1.12, "r²SCAN": 1.04, "r²SCAN+rVV10": 0.94, "RPBE": 1.58}, {"member": "at a depth of 6.4 Å (O75, which was bonded to two In and two Zn)", "note": "In HSE06 and r²SCAN the program warned that an end may lie above its minimum, which would make the barrier from it too low. In HSE06 the path passes a well of at least 0.30 eV, so it is more than one step, and only one of its tops was climbed. In r²SCAN the path passes a well of at least 0.29 eV, so it is more than one step, and only one of its tops was climbed. In r²SCAN the path dips at least 0.08 eV under its end on that side of the top, so the barrier from that dip is higher. The two paths differ in whether O82–Al176, In33–H271, In36–O70 and O82–Al149 change, so some of the functionals' spread may come from that.", "HSE06": 2.1, "HISS": 2.15, "r²SCAN": 1.92, "r²SCAN+rVV10": 1.82, "RPBE": 2.44}], "agreement": {"margin": 0.05, "all methods": {"on_each_member's_sign": {"agree": 2, "disagree": 0}, "on_each_pair's_order": {"agree": 1, "disagree": 0}}, "HISS against HSE06": {"on_each_member's_sign": {"agree": 2, "disagree": 0}, "on_each_pair's_order": {"agree": 1, "disagree": 0}, "mean_difference": 0.01, "mean_absolute_difference_as_percent_of_the_mean_size": 2.5, "mean_absolute_difference_in_changes_between_members_as_percent_of_their_mean_size": 8.4}, "r²SCAN against HSE06": {"on_each_member's_sign": {"agree": 2, "disagree": 0}, "on_each_pair's_order": {"agree": 1, "disagree": 0}, "mean_difference": -0.145, "mean_absolute_difference_as_percent_of_the_mean_size": 8.9, "mean_absolute_difference_in_changes_between_members_as_percent_of_their_mean_size": 7.4}, "r²SCAN+rVV10 against HSE06": {"on_each_member's_sign": {"agree": 2, "disagree": 0}, "on_each_pair's_order": {"agree": 1, "disagree": 0}, "mean_difference": -0.245, "mean_absolute_difference_as_percent_of_the_mean_size": 15.1, "mean_absolute_difference_in_changes_between_members_as_percent_of_their_mean_size": 7.4}, "RPBE against HSE06": {"on_each_member's_sign": {"agree": 2, "disagree": 0}, "on_each_pair's_order": {"agree": 1, "disagree": 0}, "mean_difference": 0.385, "mean_absolute_difference_as_percent_of_the_mean_size": 23.7, "mean_absolute_difference_in_changes_between_members_as_percent_of_their_mean_size": 9.5}}}]}